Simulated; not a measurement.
{"conductor": "Mo (bcc)", "grain_boundary": "asymmetric 33.6° boundary (-2 -13 5)/(-3 -3 2) (Σ33)", "guest": "C", "series": ["One C atom in each repeat of the asymmetric 33.6° boundary (-2 -13 5)/(-3 -3 2) (Σ33) of Mo (bcc)"], "method_of_the_energies": "Plane-wave PAW DFT in our DFT code, at 0 K, without vibrations or spin–orbit coupling. The periodic cell has 282 atoms, and two boundaries about 16 Å apart, which an inversion makes alike. r²SCAN relaxed its atoms (to 0.015 eV/Å, on a coarser mesh, and without the program's test for saddles) and its third vector. The energies are single points on a mesh of 16 k-points in the whole zone, in a single layer along the normal, with a Gaussian smearing of 0.15 eV extrapolated to none, and with the search for lower electronic states on. Those in PBEsol and RPBE are on r²SCAN's structures, scaled evenly to each method's own bulk volume. The plane waves fade out smoothly around 540 eV in r²SCAN, 510 eV in PBEsol and 510 eV in RPBE. The segregation energy is the cost of moving the guest to the boundary from the perfect crystal, so a negative one favours the boundary. In the perfect crystal the guest has the lowest of 2 forms that r²SCAN relaxed, in holes that a learned potential proposed or in an atom's place. That cell is fixed, and has 144 sites and 64 k-points. Any of the host's atoms that are gained or lost count at the bulk's energy. The clean boundary has the same cutoffs and k-points.", "method_of_the_resistance": "Landauer transmission at zero bias between two semi-infinite perfect crystals, from plane-wave PAW DFT in our DFT code, in r²SCAN, PBEsol and LAK (the meta-GGA of Lebeda, Aschebrock and Kümmel), all on one structure. The junction's potential comes from a slab of 407 atoms, with about 15 Å or more of each crystal, k-points that span 38 Å or more, a Gaussian smearing of 0.1 eV and no search for lower electronic states. Each crystal's potential comes from a bulk run of its own. The plane waves fade out smoothly around 540 eV in r²SCAN, 510 eV in PBEsol and 570 eV in LAK. The conductance per area, G, is averaged over the electrons' energies at 300 K, with the atoms at rest, and is summed over 42 inequivalent k-points in r²SCAN, on a fixed mesh of 10×8. With G₁ and G₂ the perfect crystals' ballistic conductances, the specific resistance is 1/G − (1/G₁ + 1/G₂)/2, a formula that takes the arriving electrons' directions to be randomised. 1 fΩ m² is 10⁻¹⁵ Ω m². The junction is one boundary of the periodic cell, cut midway to the next on each side, and not relaxed again. The program's second, refined self-consistent run was left out.", "structure_found_by": "The clean boundary is the lowest that r²SCAN relaxed after a search on learned potentials. The learned potential PET-MAD relaxed one C atom in each of 231 of the boundary's holes, which gave 76 unlike sites that lie within 4 Å of its plane and beside a disturbed atom. This series takes that potential's three lowest, and others spread evenly over its ranks. This one was number 1 from the lowest, and r²SCAN relaxed it, with no annealing. The guests repeat with the cell.", "tests": "For three lone O and C atoms at such boundaries in Ru and Cu, finer meshes at the boundary changed the segregation energy by at most 0.025 eV (2.5%). A finer sum over k-points, with 15 Å of each crystal in place of 11, changed the added resistance by at most 3% of itself. Thicker grains weren't tested with a guest. Without one, grains about 1.7 times as thick changed the resistance by 7% in MoSi2, by 4% in Cu and by under 2% in seven other conductors. On 15 ordered grain boundaries in 11 conductors, 25 Å of each crystal in the slab changed the resistance by at most 0.5%. As a second code, SIESTA with TBtrans repeated 21 of our smaller general boundaries and faults in PBEsol, on the same structures and by the same formula. Of those, 9 had guests, and all were drawn at random. Our DFT code's whole resistance differed from SIESTA's by a median 0.9%, and by at most 19%.", "lab_check": "We found no usable measurement of what a known amount of an impurity adds to a boundary's resistance. On elemental metals' clean boundaries this method missed its lab check, as in earlier studies, since real polycrystals resisted up to several times as much. These energies haven't been compared with measurements.", "geometry": {"chosen": "At random, from the boundaries with unlike planes on the two sides that fit a small periodic cell, are turned by over 15° and lie over 10° from a symmetric one, leaving out those near Σ3 to Σ11. It stands for a general boundary, but isn't a draw from a real film's.", "lower grain": {"plane": "(-2 -13 5)", "along_x": "[-1 -1 -3]"}, "upper grain": {"plane": "(-3 -3 2)", "along_x": "[-1 -1 -3]"}, "disorientation_deg": 33.6, "that_smallest_equivalent_rotation's_axis_from_the_boundary's_normal_deg": 90, "sigma": 33, "largest_strain_of_either_grain_in_the_plane_percent": 0.0, "r²SCAN_lattice_constants_A": [3.151, 3.151, 3.151]}, "guests_per_nm2": 0.72, "segregation_energy_eV": {"r²SCAN": -2.24, "PBEsol": -2.26, "RPBE": -2.02}, "resistance": {"r²SCAN": {"specific_resistance_fOhm_m2": 0.88, "conductance_per_fOhm_m2": 0.5871, "perfect_crystal's_ballistic_conductance_per_fOhm_m2": {"lower grain": 1.22, "upper grain": 1.21}, "percent_of_channels_reflected": {"lower grain": 52.0, "upper grain": 51.3}, "percent_that_must_reflect_for_want_of_a_channel_at_the_same_wavevector_of_this_cell": {"lower grain": 6.0, "upper grain": 4.0}, "change_in_the_resistance_on_every_other_k_point_percent": 1.9}, "PBEsol": {"specific_resistance_fOhm_m2": 0.845, "conductance_per_fOhm_m2": 0.6091, "perfect_crystal's_ballistic_conductance_per_fOhm_m2": {"lower grain": 1.27, "upper grain": 1.24}, "percent_of_channels_reflected": {"lower grain": 51.9, "upper grain": 51.1}, "percent_that_must_reflect_for_want_of_a_channel_at_the_same_wavevector_of_this_cell": {"lower grain": 5.0, "upper grain": 4.0}, "change_in_the_resistance_on_every_other_k_point_percent": 1.9}, "LAK": {"specific_resistance_fOhm_m2": 0.936, "conductance_per_fOhm_m2": 0.5591, "perfect_crystal's_ballistic_conductance_per_fOhm_m2": {"lower grain": 1.18, "upper grain": 1.17}, "percent_of_channels_reflected": {"lower grain": 52.6, "upper grain": 52.1}, "percent_that_must_reflect_for_want_of_a_channel_at_the_same_wavevector_of_this_cell": {"lower grain": 6.0, "upper grain": 5.0}, "change_in_the_resistance_on_every_other_k_point_percent": 1.1}}, "its_range_across_methods_as_percent_of_their_mean": 10.3, "resistivity_that_one_such_boundary_across_a_line_every_10_nm_would_add_uOhm_cm": {"r²SCAN": 8.8, "PBEsol": 8.45, "LAK": 9.36}, "the_clean_boundary": {"r²SCAN_energy_J_m2": 2.08, "specific_resistance_fOhm_m2": {"r²SCAN": 0.838, "PBEsol": 0.813, "LAK": 0.886}}, "added_resistance": {"fOhm_m2": {"r²SCAN": 0.042, "PBEsol": 0.032, "LAK": 0.049}, "as_percent_of_the_clean": {"r²SCAN": 5.0, "PBEsol": 3.9, "LAK": 5.6}, "agreement": "Every method has the resistance rise.", "fOhm_m2_on_every_other_k_point": {"r²SCAN": 0.046, "PBEsol": 0.038, "LAK": 0.05}}, "the_boundary": {"about": "In r²SCAN, against the perfect crystal with as many atoms. An atom is disturbed if its dozen or so nearest neighbours lie, as a root mean square, over 0.27 Å from their places on either side. Those counts, the distances and the holes are of the host's atoms alone. A guest's neighbours reach to 1.25 times its shortest bond to another element, allowing for the atoms' sizes.", "guests": [{"height_over_the_boundary's_plane_A": -0.7, "neighbours_A": [["Mo", 2.19], ["Mo", 2.2], ["Mo", 2.22], ["Mo", 2.22], ["Mo", 2.24], ["Mo", 2.27], ["Mo", 2.45]], "Voronoi_volume_A3": 10.5, "Bader_charge_e": -1.51}], "the_guest_in_the_bulk": {"sort": "an added atom", "neighbours_A": [["Mo", 1.95], ["Mo", 1.95], ["Mo", 2.18], ["Mo", 2.18], ["Mo", 2.18], ["Mo", 2.18]], "Voronoi_volume_A3": 9.2, "Bader_charge_e": -1.56}, "farthest_that_a_host_atom_moved_A": 0.52, "with_the_guests": {"repeat's_area_A2": 139.7, "excess_volume_A3_per_A2": 0.26, "disturbed_atoms_per_nm2": 30.1, "thickness_of_their_layer_A": 5.4, "change_in_pairs_within_3.8_A_per_nm2": {"Mo–Mo": -8.6}, "shortest_distances_A": {"Mo–Mo": {"here": 2.49, "in_the_bulk": 2.73}}, "roomiest_hole's_distance_to_its_atoms_A": {"here": 2.21, "in_the_bulk": 1.76}}, "clean": {"repeat's_area_A2": 139.7, "excess_volume_A3_per_A2": 0.24, "disturbed_atoms_per_nm2": 31.5, "thickness_of_their_layer_A": 5.3, "change_in_pairs_within_3.8_A_per_nm2": {"Mo–Mo": -8.6}, "shortest_distances_A": {"Mo–Mo": {"here": 2.5, "in_the_bulk": 2.73}}, "roomiest_hole's_distance_to_its_atoms_A": {"here": 2.09, "in_the_bulk": 1.76}}}, "structure": {"repeat_in_the_plane_A": [[10.4499, 0.0, 0.0], [0.0, 13.3676, 0.0]], "lower_crystal": {"fills_the_heights_below_A": 0.0, "vectors_A": [[-5.225, 0.0, 0.0], [0.0, -13.3676, 0.0], [0.475, 5.1985, 0.2239]], "atoms_A": [["Mo", 7.6, 4.085, -0.112]]}, "atoms_between_A": [["Mo", 2.846, 9.282, 0.101], ["Mo", 8.071, 9.282, 0.103], ["Mo", 3.33, 1.113, 0.344], ["Mo", 8.554, 1.115, 0.346], ["Mo", 3.799, 6.314, 0.566], ["Mo", 9.026, 6.316, 0.567], ["Mo", 9.493, 11.512, 0.776], ["Mo", 4.27, 11.511, 0.777], ["Mo", 4.754, 3.343, 1.017], ["Mo", 9.978, 3.344, 1.02], ["Mo", 5.224, 8.541, 1.222], ["Mo", 0.001, 8.539, 1.222], ["Mo", 0.474, 0.373, 1.455], ["Mo", 5.703, 0.374, 1.457], ["Mo", 6.18, 5.569, 1.683], ["Mo", 0.953, 5.568, 1.684], ["Mo", 1.42, 10.77, 1.904], ["Mo", 6.643, 10.771, 1.907], ["Mo", 7.127, 2.605, 2.141], ["Mo", 1.901, 2.604, 2.145], ["Mo", 2.372, 7.792, 2.341], ["Mo", 7.599, 7.794, 2.344], ["Mo", 2.85, 12.996, 2.568], ["Mo", 8.075, 12.998, 2.578], ["Mo", 3.337, 4.825, 2.806], ["Mo", 8.56, 4.824, 2.809], ["Mo", 9.015, 10.024, 3.008], ["Mo", 3.79, 10.022, 3.01], ["Mo", 9.498, 1.861, 3.262], ["Mo", 4.281, 1.862, 3.262], ["Mo", 9.974, 7.045, 3.475], ["Mo", 4.75, 7.047, 3.475], ["Mo", 10.435, 12.248, 3.683], ["Mo", 5.215, 12.25, 3.688], ["Mo", 5.714, 4.087, 3.948], ["Mo", 0.499, 4.091, 3.951], ["Mo", 6.169, 9.279, 4.124], ["Mo", 0.94, 9.273, 4.124], ["Mo", 1.42, 1.11, 4.347], ["Mo", 6.648, 1.122, 4.359], ["Mo", 7.119, 6.29, 4.575], ["Mo", 1.902, 6.287, 4.58], ["Mo", 2.356, 11.506, 4.826], ["Mo", 7.576, 11.515, 4.836], ["Mo", 2.876, 3.366, 5.05], ["Mo", 8.093, 3.376, 5.055], ["Mo", 3.32, 8.546, 5.235], ["Mo", 8.543, 8.55, 5.236], ["Mo", 3.816, 0.361, 5.467], ["Mo", 9.022, 0.373, 5.492], ["Mo", 4.279, 5.533, 5.702], ["Mo", 9.53, 5.528, 5.705], ["Mo", 9.908, 10.739, 5.901], ["Mo", 4.686, 10.74, 5.909], ["Mo", 10.423, 2.599, 6.158], ["Mo", 5.235, 2.637, 6.201], ["Mo", 5.69, 7.833, 6.343], ["Mo", 0.47, 7.825, 6.344], ["Mo", 0.921, 12.982, 6.537], ["Mo", 6.145, 13.01, 6.567], ["Mo", 6.703, 4.798, 6.908], ["Mo", 1.462, 4.727, 7.012], ["Mo", 1.862, 9.96, 7.029], ["Mo", 7.078, 9.957, 7.031], ["Mo", 2.427, 1.889, 7.128], ["Mo", 7.628, 1.967, 7.198], ["Mo", 2.851, 7.079, 7.351], ["Mo", 8.077, 7.077, 7.353], ["Mo", 3.209, 12.388, 7.741], ["Mo", 8.422, 12.393, 7.762], ["C", 0.849, 2.965, 8.219], ["Mo", 9.388, 9.141, 8.282], ["Mo", 4.156, 9.132, 8.306], ["Mo", 4.972, 1.118, 8.363], ["Mo", 10.234, 1.063, 8.399], ["Mo", 5.309, 6.345, 8.422], ["Mo", 0.066, 6.408, 8.443], ["Mo", 4.009, 4.121, 8.575], ["Mo", 9.35, 3.964, 8.587], ["Mo", 0.24, 11.433, 8.6], ["Mo", 5.454, 11.433, 8.607], ["Mo", 2.511, 1.857, 9.634], ["Mo", 7.819, 6.2, 9.665], ["Mo", 7.847, 1.774, 9.674], ["Mo", 2.602, 6.237, 9.681], ["Mo", 7.917, 10.765, 9.737], ["Mo", 2.693, 10.79, 9.741], ["Mo", 6.406, 3.959, 10.008], ["Mo", 6.514, 8.548, 10.014], ["Mo", 1.295, 8.564, 10.019], ["Mo", 1.167, 4.065, 10.149], ["Mo", 6.563, 13.009, 10.329], ["Mo", 1.323, 13.018, 10.342], ["Mo", 5.014, 1.857, 10.913], ["Mo", 5.005, 6.258, 10.945], ["Mo", 10.214, 6.281, 10.957], ["Mo", 10.234, 1.844, 10.998], ["Mo", 5.064, 10.672, 11.011], ["Mo", 10.288, 10.671, 11.013], ["Mo", 3.672, 12.996, 11.51], ["Mo", 3.617, 8.471, 11.518], ["Mo", 8.836, 8.465, 11.519], ["Mo", 3.599, 4.024, 11.523], ["Mo", 8.801, 4.023, 11.524], ["Mo", 8.9, 12.961, 11.54], ["Mo", 7.373, 6.26, 12.227], ["Mo", 2.157, 6.275, 12.252], ["Mo", 2.184, 1.85, 12.264], ["Mo", 7.4, 1.833, 12.27], ["Mo", 7.429, 10.714, 12.305], ["Mo", 2.207, 10.719, 12.307], ["Mo", 5.978, 4.041, 12.875], ["Mo", 5.994, 8.479, 12.886], ["Mo", 0.771, 8.483, 12.893], ["Mo", 0.753, 4.054, 12.914], ["Mo", 5.998, 12.961, 12.929], ["Mo", 0.783, 12.959, 12.945], ["Mo", 4.54, 6.261, 13.575], ["Mo", 9.764, 6.258, 13.579], ["Mo", 4.551, 1.824, 13.582], ["Mo", 9.774, 1.824, 13.594], ["Mo", 4.564, 10.72, 13.607], ["Mo", 9.792, 10.713, 13.61], ["Mo", 8.36, 8.48, 14.237], ["Mo", 3.139, 8.486, 14.24], ["Mo", 3.132, 4.048, 14.245], ["Mo", 8.354, 4.043, 14.247], ["Mo", 3.152, 12.964, 14.249], ["Mo", 8.375, 12.959, 14.257], ["Mo", 6.924, 6.26, 14.915], ["Mo", 1.697, 6.263, 14.925], ["Mo", 6.934, 1.818, 14.932], ["Mo", 6.94, 10.719, 14.934], ["Mo", 1.715, 10.719, 14.936], ["Mo", 1.708, 1.819, 14.937], ["Mo", 5.508, 4.039, 15.586], ["Mo", 5.51, 8.492, 15.589], ["Mo", 0.283, 8.489, 15.592], ["Mo", 0.279, 4.036, 15.598], ["Mo", 5.525, 12.951, 15.604], ["Mo", 0.296, 12.951, 15.609]], "upper_crystal": {"fills_the_heights_above_A": 15.937, "vectors_A": [[0.0, -4.4559, 0.0], [5.225, 0.0, 0.0], [-1.425, 2.2279, 0.6717]], "atoms_A": [["Mo", 10.733, 12.951, 15.601]]}}, "run_times": ["relaxations of the guest in the boundary's holes, on the learned potential PET-MAD (282 atoms): 467 s on 32 vCPUs (Intel Xeon).", "r²SCAN relaxation of the boundary with its guest, in our DFT code (282 atoms): 23 s on one H200.", "r²SCAN single points of the grains' perfect crystals, in our DFT code, 2 runs (1 atoms): 9 to 13 s each on one H200.", "r²SCAN relaxation of the clean boundary, in our DFT code (280 atoms): 13 s on one H200.", "relaxations of the guest in the perfect crystal's holes, on the learned potential PET-MAD (145 atoms): 44 s on 32 vCPUs (AMD EPYC).", "r²SCAN relaxation of the guest in the perfect crystal, in our DFT code, 2 runs (144 to 145 atoms): 14 to 24 s each on one H200.", "r²SCAN single point of the perfect supercell, in our DFT code, 2 runs (144 atoms): 8 to 79 s each on one H200.", "r²SCAN single point of the guest in the perfect crystal, in our DFT code (145 atoms): 89 s on one H200.", "PBEsol relaxation of the bulk, in our DFT code (1 atoms): 7 s on 16 vCPUs (AMD EPYC).", "PBEsol single point of the guest in the perfect crystal, in our DFT code (145 atoms): 55 s on one H200.", "PBEsol single point of the perfect supercell, in our DFT code (144 atoms): 38 s on one H200.", "RPBE relaxation of the bulk, in our DFT code (1 atoms): 9 s on 16 vCPUs (AMD EPYC).", "RPBE single point of the guest in the perfect crystal, in our DFT code (145 atoms): 60 s on one H100.", "RPBE single point of the perfect supercell, in our DFT code (144 atoms): 38 s on one H200.", "r²SCAN single point of the bicrystal with its guests, in our DFT code (282 atoms): 170 s on one H200.", "PBEsol single point of the bicrystal with its guests, in our DFT code (282 atoms): 93 s on one H200.", "PBEsol single points of the grains' perfect crystals, in our DFT code (1 atoms): 11 s on one H200.", "RPBE single point of the bicrystal with its guests, in our DFT code (282 atoms): 92 s on one H200.", "RPBE single points of the grains' perfect crystals, in our DFT code (1 atoms): 14 s on one H200.", "r²SCAN single point of the bicrystal, in our DFT code (280 atoms): 155 s on one H200.", "PBEsol single point of the bicrystal, in our DFT code (280 atoms): 84 s on one H200.", "RPBE single point of the bicrystal, in our DFT code (280 atoms): 87 s on one H200.", "r²SCAN transmission in our DFT code, 2 runs (406 to 407 atoms): 482 to 498 s each on one H200.", "PBEsol transmission in our DFT code, 2 runs (406 to 407 atoms): 444 to 453 s each on one H200.", "LAK transmission in our DFT code, 2 runs (406 to 407 atoms): 518 to 528 s each on one H200.", "r²SCAN relaxation of the boundary with its guests taken out again, in our DFT code (280 atoms): 23 s on one H200."]}